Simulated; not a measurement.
{"series": "on α-cristobalite SiO₂(101) with 4.9 single silanols per nm²: MF₅ binds at O–H and loses F as HF", "what_changes": "the central atom M", "about": "These values are gathered from the members' own records, and the series may have further members that aren't given here. A pair of members is compared in the methods that have both. The methods disagree on it if two put it in opposite orders, each by more than any stated margin, and it's otherwise too close to tell if one is within that margin. Signs are counted likewise. A percentage is null where the mean size is within the margin. Agreement between methods doesn't show that they're right.", "quantities": [{"quantity": "the adsorption energy, in eV", "methods_and_checks": [{"for": ["Nb (monomer)"], "about": "Plane-wave PAW DFT on slabs in VASP 6.6.1, with no zero-point terms. A learned potential proposed the structures, r²SCAN+rVV10 converged them, and any other method is a single point on those. This sort of step missed our check against measurements. Against 4 measured apparent activation energies, of silanes with silica's OH and of water with Al–CH₃, with zero-point terms added, r²SCAN+rVV10 was off by 0.27 eV on average (31% of their mean size), and too low in 2. On the same structures the error was 0.26 eV (30%) in HSE06-D3(BJ), 0.28 eV (33%) in rev-vdW-DF2, 0.48 eV (56%) in RPBE. Of 5 differences over 0.3 eV between those cases, r²SCAN+rVV10 had the right sign in 3, and was off by 0.45 eV (55%) on average. One reference was measured in supercritical CO₂, and one is our slope through two measured rates. No barrier of a metal precursor, or on a nitride, was checked. As a rough test of energies, one molecule's ligand exchanges in r²SCAN+rVV10 released this share of a whole cycle's measured heat, which includes the film's condensation: 72% for Al₂O₃. These checks, and any counts of repeated searches, are from calculations in our DFT code, another code. On our DFT code's structures for 81 cases, VASP's barriers and energies differed from that code's by a mean 0.016 eV in r²SCAN+rVV10 (1.4% of their mean size), by 0.009 eV or less in HSE06-D3(BJ) and RPBE (under 1%), and by 0.031 eV in rev-vdW-DF2 (3%). In the 38 quickest of 64 cases that were repeated whole, r²SCAN+rVV10's values differed by a median 0.013 eV (1%). But three of those searches ended with another path or site, and had values up to fourfold, or 1.5 eV, apart. RPBE has no dispersion term, so can put a state that dispersion binds, as it does a large adsorbed molecule, far too high. The methods' agreement is therefore also counted without it. A value “on a cluster” is a hybrid's on the slab, corrected to the named method on a cluster that is cut from it, and so isn't independent of that hybrid's."}, {"for": ["Ta (monomer)"], "about": "Plane-wave PAW DFT on slabs in VASP 6.6.1, with no zero-point terms. A learned potential proposed the structures, r²SCAN+rVV10 converged them, and any other method is a single point on those. This sort of step missed our check against measurements. Against 4 measured apparent activation energies, of silanes with silica's OH and of water with Al–CH₃, with zero-point terms added, r²SCAN+rVV10 was off by 0.27 eV on average (31% of their mean size), and too low in 2. On the same structures the error was 0.26 eV (30%) in HSE06-D3(BJ), 0.28 eV (33%) in rev-vdW-DF2, 0.48 eV (56%) in RPBE. Of 5 differences over 0.3 eV between those cases, r²SCAN+rVV10 had the right sign in 3, and was off by 0.45 eV (55%) on average. One reference was measured in supercritical CO₂, and one is our slope through two measured rates. No barrier of a metal precursor, or on a nitride, was checked. As a rough test of energies, one molecule's ligand exchanges in r²SCAN+rVV10 released this share of a whole cycle's measured heat, which includes the film's condensation: 72% for Al₂O₃. These checks, and any counts of repeated searches, are from calculations in our DFT code, another code. On our DFT code's structures for 81 cases, VASP's barriers and energies differed from that code's by a mean 0.016 eV in r²SCAN+rVV10 (1.4% of their mean size), by 0.009 eV or less in HSE06-D3(BJ) and RPBE (under 1%), and by 0.031 eV in rev-vdW-DF2 (3%). In the 38 quickest of 64 cases that were repeated whole, r²SCAN+rVV10's values differed by a median 0.013 eV (1%). But three of those searches ended with another path or site, and had values up to fourfold, or 1.5 eV, apart. RPBE has no dispersion term, so can put a state that dispersion binds, as it does a large adsorbed molecule, far too high. The methods' agreement is therefore also counted without it."}], "members": [{"member": "Nb (monomer)", "note": "Its own record lists a doubt. Its largest rise ends at a product far above its lowest.", "r²SCAN+rVV10": -1.24, "CCSD(T) on a cluster": -1.31, "HSE06-D3(BJ)": -1.19, "rev-vdW-DF2": -1.06, "RPBE": -0.39, "ωB97M-V on a cluster": -1.28}, {"member": "Ta (monomer)", "r²SCAN+rVV10": -1.38, "HSE06-D3(BJ)": -1.32, "rev-vdW-DF2": -1.18, "RPBE": -0.5}], "agreement": {"margin": 0.03, "all methods but CCSD(T) on a cluster and RPBE and ωB97M-V on a cluster": {"on_each_member's_sign": {"agree": 2, "disagree": 0}, "on_each_pair's_order": {"agree": 1, "disagree": 0}}, "all methods": {"on_each_member's_sign": {"agree": 2, "disagree": 0}, "on_each_pair's_order": {"agree": 1, "disagree": 0}}, "HSE06-D3(BJ) against r²SCAN+rVV10": {"on_each_member's_sign": {"agree": 2, "disagree": 0}, "on_each_pair's_order": {"agree": 1, "disagree": 0}, "mean_difference": 0.055, "mean_absolute_difference_as_percent_of_the_mean_size": 4.2, "mean_absolute_difference_in_changes_between_members_as_percent_of_their_mean_size": 7.1}, "rev-vdW-DF2 against r²SCAN+rVV10": {"on_each_member's_sign": {"agree": 2, "disagree": 0}, "on_each_pair's_order": {"agree": 1, "disagree": 0}, "mean_difference": 0.19, "mean_absolute_difference_as_percent_of_the_mean_size": 14.5, "mean_absolute_difference_in_changes_between_members_as_percent_of_their_mean_size": 14.3}, "RPBE against r²SCAN+rVV10": {"on_each_member's_sign": {"agree": 2, "disagree": 0}, "on_each_pair's_order": {"agree": 1, "disagree": 0}, "mean_difference": 0.865, "mean_absolute_difference_as_percent_of_the_mean_size": 66.0, "mean_absolute_difference_in_changes_between_members_as_percent_of_their_mean_size": 21.4}}}, {"quantity": "the reaction energy, in eV", "methods_and_checks": [{"for": ["Nb (monomer)"], "about": "Plane-wave PAW DFT on slabs in VASP 6.6.1, with no zero-point terms. A learned potential proposed the structures, r²SCAN+rVV10 converged them, and any other method is a single point on those. This sort of step missed our check against measurements. Against 4 measured apparent activation energies, of silanes with silica's OH and of water with Al–CH₃, with zero-point terms added, r²SCAN+rVV10 was off by 0.27 eV on average (31% of their mean size), and too low in 2. On the same structures the error was 0.26 eV (30%) in HSE06-D3(BJ), 0.28 eV (33%) in rev-vdW-DF2, 0.48 eV (56%) in RPBE. Of 5 differences over 0.3 eV between those cases, r²SCAN+rVV10 had the right sign in 3, and was off by 0.45 eV (55%) on average. One reference was measured in supercritical CO₂, and one is our slope through two measured rates. No barrier of a metal precursor, or on a nitride, was checked. As a rough test of energies, one molecule's ligand exchanges in r²SCAN+rVV10 released this share of a whole cycle's measured heat, which includes the film's condensation: 72% for Al₂O₃. These checks, and any counts of repeated searches, are from calculations in our DFT code, another code. On our DFT code's structures for 81 cases, VASP's barriers and energies differed from that code's by a mean 0.016 eV in r²SCAN+rVV10 (1.4% of their mean size), by 0.009 eV or less in HSE06-D3(BJ) and RPBE (under 1%), and by 0.031 eV in rev-vdW-DF2 (3%). In the 38 quickest of 64 cases that were repeated whole, r²SCAN+rVV10's values differed by a median 0.013 eV (1%). But three of those searches ended with another path or site, and had values up to fourfold, or 1.5 eV, apart. RPBE has no dispersion term, so can put a state that dispersion binds, as it does a large adsorbed molecule, far too high. The methods' agreement is therefore also counted without it. A value “on a cluster” is a hybrid's on the slab, corrected to the named method on a cluster that is cut from it, and so isn't independent of that hybrid's."}, {"for": ["Ta (monomer)"], "about": "Plane-wave PAW DFT on slabs in VASP 6.6.1, with no zero-point terms. A learned potential proposed the structures, r²SCAN+rVV10 converged them, and any other method is a single point on those. This sort of step missed our check against measurements. Against 4 measured apparent activation energies, of silanes with silica's OH and of water with Al–CH₃, with zero-point terms added, r²SCAN+rVV10 was off by 0.27 eV on average (31% of their mean size), and too low in 2. On the same structures the error was 0.26 eV (30%) in HSE06-D3(BJ), 0.28 eV (33%) in rev-vdW-DF2, 0.48 eV (56%) in RPBE. Of 5 differences over 0.3 eV between those cases, r²SCAN+rVV10 had the right sign in 3, and was off by 0.45 eV (55%) on average. One reference was measured in supercritical CO₂, and one is our slope through two measured rates. No barrier of a metal precursor, or on a nitride, was checked. As a rough test of energies, one molecule's ligand exchanges in r²SCAN+rVV10 released this share of a whole cycle's measured heat, which includes the film's condensation: 72% for Al₂O₃. These checks, and any counts of repeated searches, are from calculations in our DFT code, another code. On our DFT code's structures for 81 cases, VASP's barriers and energies differed from that code's by a mean 0.016 eV in r²SCAN+rVV10 (1.4% of their mean size), by 0.009 eV or less in HSE06-D3(BJ) and RPBE (under 1%), and by 0.031 eV in rev-vdW-DF2 (3%). In the 38 quickest of 64 cases that were repeated whole, r²SCAN+rVV10's values differed by a median 0.013 eV (1%). But three of those searches ended with another path or site, and had values up to fourfold, or 1.5 eV, apart. RPBE has no dispersion term, so can put a state that dispersion binds, as it does a large adsorbed molecule, far too high. The methods' agreement is therefore also counted without it."}], "members": [{"member": "Nb (monomer)", "note": "Its own record lists a doubt. Its largest rise ends at a product far above its lowest.", "r²SCAN+rVV10": -0.62, "HSE06-D3(BJ)": -0.68, "rev-vdW-DF2": -0.49, "RPBE": 0.09}, {"member": "Ta (monomer)", "r²SCAN+rVV10": -0.75, "HSE06-D3(BJ)": -0.81, "rev-vdW-DF2": -0.6, "RPBE": -0.02}], "agreement": {"margin": 0.03, "all methods but RPBE": {"on_each_member's_sign": {"agree": 2, "disagree": 0}, "on_each_pair's_order": {"agree": 1, "disagree": 0}}, "all methods": {"on_each_member's_sign": {"agree": 0, "disagree": 1, "too_close_to_tell": 1}, "on_each_pair's_order": {"agree": 1, "disagree": 0}}, "HSE06-D3(BJ) against r²SCAN+rVV10": {"on_each_member's_sign": {"agree": 2, "disagree": 0}, "on_each_pair's_order": {"agree": 1, "disagree": 0}, "mean_difference": -0.06, "mean_absolute_difference_as_percent_of_the_mean_size": 8.8, "mean_absolute_difference_in_changes_between_members_as_percent_of_their_mean_size": 0.0}, "rev-vdW-DF2 against r²SCAN+rVV10": {"on_each_member's_sign": {"agree": 2, "disagree": 0}, "on_each_pair's_order": {"agree": 1, "disagree": 0}, "mean_difference": 0.14, "mean_absolute_difference_as_percent_of_the_mean_size": 20.4, "mean_absolute_difference_in_changes_between_members_as_percent_of_their_mean_size": 15.4}, "RPBE against r²SCAN+rVV10": {"on_each_member's_sign": {"agree": 0, "disagree": 1, "too_close_to_tell": 1}, "on_each_pair's_order": {"agree": 1, "disagree": 0}, "mean_difference": 0.72, "mean_absolute_difference_as_percent_of_the_mean_size": 105.1, "mean_absolute_difference_in_changes_between_members_as_percent_of_their_mean_size": 15.4}}}]}